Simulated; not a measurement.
{"formula": "TiCu2P", "space_group": "I4_1/amd", "property": "core-level shift in X-ray photoemission", "of": {"line": "Ti 2p", "reference": "titanium, in space group 194"}, "method": {"name": "r²SCAN without spin–orbit coupling, with a core electron lifted to the Fermi level on one atom in a supercell of 144 atoms, and the valence electrons relaxed (ΔSCF). Our own script subtracts the reference crystal's result", "program": "VASP 6.6.1", "known_error": "In our tests on 43 lines of metals it missed the measured shifts by 0.3 eV on average, and Pd's and Pt's in intermetallics were about 0.6 too high."}, "notes": ["A positive shift is a higher binding energy than the reference's. The initial-state part is from the level's depth in the ground state, and the screening part is positive where the hole is screened less well than in the reference. Satellites, vibrations and surfaces are left out.", "The level's depth is from the crystal's own cell, and the screening part from two runs of the supercell with the same settings, with the hole and without. There the hole's atom is a species of its own, and the others may have softer PAW files.", "The reference was calculated at its measured structure."], "structure": {"origin_choice": 2, "cell": {"a": 3.499, "c": 33.213}, "sites": [["Ti", "8e", 0, 0.25, 0.097], ["Cu", "8e", 0, 0.25, 0.2797], ["Cu", "8e", 0, 0.25, 0.7773], ["P", "8e", 0, 0.25, 0.172]], "relaxed_in": "r²SCAN", "starting_structure": "a calculated one from the Materials Project"}, "values": {"binding_energy_from_the_fermi_level_eV": 454.25, "binding_energy_shift_eV": 0.45, "initial_state_part_eV": 0.55, "screening_part_eV": -0.1, "counted_from": "the Fermi level", "reference_counted_from": "the Fermi level"}, "ground_state": {"method": "r²SCAN", "program": "our DFT code", "energy_above_hull_meV_per_atom": 27, "magnetic_order": "none"}, "run_times": {"this_property": ["VASP, r²SCAN ground state with its core levels, 2 runs: 37 s (2 atoms, 6,776 k-points) and 3.1 min (16 atoms, 400 k-points) on 16 vCPUs.", "VASP, r²SCAN ΔSCF core-level binding energy from a ground state and a core-hole run, 2 runs: 8.3 min (36 atoms, 4×4×4 k-mesh) and 3.2 h (144 atoms, 3×3×3 k-mesh) on 16 vCPUs (AMD EPYC).", "Together these used 54 vCPU-hours.", "Its runs, timed or not, include those on its reference."]}}